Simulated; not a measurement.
{"material": "amorphous SiO₂/largely crystalline HfO₂ with an oxide layer of 75% Li and 25% Ga", "family": "dipole layers between amorphous silica and largely crystalline hafnia", "design": {"dopant": "Li", "codopant": "Ga", "share": 25}, "added_cations_1e14_per_cm2": {"Ga": 1.81, "Li": 5.44}, "method": "Learned potentials made this structure. NEP89 quenched the two films, and PET-MAD relaxed them, and then, with every mass set to 25 u, melted the middle of the stack at 5000 K, held it at 3200 K for 4.5 ps, cooled it to 1400 K in 9 ps and then to 100 K, and relaxed it. r²SCAN at 500 eV (PAW, Γ point, dipole correction) then relaxed it for up to 12 steps, towards 0.12 eV/Å. Atoms tagged 0 stayed where the potentials put them, and those tagged 2 moved as one body. The undoped stacks' and crystalline oxides' values were calculated beforehand in the DFT code, with the same PAW files. A threshold shift is the vacuum step of a blank, which is the same stack with a layer of HfO₂, less this stack's.", "check_against_measurements": "This method missed its check: for six elements, differences between mean shifts were 0.32 V off, where 0.25 was allowed and predicting no change gives 0.44. That supports a large change's direction, and not its size. The other quantities are unchecked. No measured shift was compared for Ga. No measured shift was compared for Li.", "limits": "There is no silicon channel, gate metal or fixed charge, and the layer was put at the interface by hand. The potentials have no explicit long-range electrostatics. PET-MAD's energies favour large dipoles more than r²SCAN's do, so it probably exaggerates differences between layers. The slab's free faces can set its gap. The melt's height is fixed by an assumed volume for each oxide, which the added thickness mostly repeats.", "note": "This is one small glass. Its step scatters from glass to glass by 0.6 to 1.2 V, depending on the layer, so only the mean of many is a prediction. A state's shares are as the DFT code divides it among the atoms, and another division would give other shares.", "zero_of_the_shifts": "The blank only adds HfO₂ to HfO₂, which should shift nothing, yet its vacuum step lies 0.26 ± 0.05 V from that of the stack with no layer, for an unknown cause. So the zero of these shifts is unsure by about that much, and those from the blank were mostly more negative than the measured ones.", "threshold_shift_of_all_cells_V": {"mean": -0.715, "standard_error": 0.075, "cells": 126, "mean_from_the_stack_with_no_layer": -0.449}, "r2SCAN": {"vacuum_step_hafnia_less_silica_eV": -0.975, "slab_gap_eV": 4.409, "highest_filled_state_shares": {"Si": 0.0, "O": 0.93, "Hf": 0.04, "Li": 0.02, "Ga": 0.0}, "lowest_empty_state_shares": {"Si": 0.0, "O": 0.4, "Hf": 0.6, "Li": 0.0, "Ga": 0.0}, "threshold_shift_V": -0.418, "largest_force_left_eV_per_angstrom": 0.09, "dopants": {"Ga": {"effective_coordination_number": 4.36, "oxygen_bond_angstrom": 1.883, "share_of_its_oxygens_on_Si": 0.38, "share_of_its_oxygens_on_Hf": 0.62}, "Li": {"effective_coordination_number": 2.9, "oxygen_bond_angstrom": 1.932, "share_of_its_oxygens_on_Si": 0.14, "share_of_its_oxygens_on_Hf": 0.86}}, "Si_O_Si_bridges": 46, "oxygens_on_one_Si": 4, "O_O_bonds": 0}, "structure_from_the_learned_potentials": {"cell_angstrom": [10.5, 10.5, 28.0], "elements": "Si O O O O O O O O O Si Si O Si O O O O O Si O O Si Si Si O O Si O O O O O Si Si Si Si O O O Si O Si O O Si O Si O O O O O O O Si Si O O Si O Si Si O O Si O O O O O Si Hf Hf O Hf Hf O O O Hf O Hf O O O O O O O O O O O Hf Hf O O O O O O O O O O O Hf O O O Hf O Hf Hf O Hf O O Hf O Hf Hf O O Hf O O Hf O O Hf Hf O Hf O O O Hf O Hf O O Hf O Li Ga Li Li O Li Ga O Li Li O O O", "tags": "01001000000011111010000110011010001111010101011010101011001001100001111011121212221222222221112211222112122112121211121212221112211121211112122111111111111111", "positions_angstrom": [[1.001, 0.464, 6.427], [0.787, 9.197, 10.14], [0.733, 9.462, 5.801], [10.414, 1.648, 6.086], [2.813, 8.943, 11.939], [9.079, 9.995, 8.765], [3.467, 5.588, 7.64], [7.79, 6.24, 5.439], [2.524, 7.428, 5.814], [0.857, 7.606, 7.752], [3.625, 1.691, 6.891], [9.263, 5.832, 6.022], [5.321, 3.037, 14.166], [4.289, 9.609, 12.054], [7.618, 3.835, 12.36], [8.94, 1.407, 12.506], [7.082, 6.412, 11.883], [1.061, 4.887, 7.989], [0.581, 10.283, 12.492], [0.24, 6.236, 8.382], [2.949, 3.075, 7.378], [9.174, 3.035, 8.119], [0.988, 7.881, 6.15], [8.075, 5.16, 11.475], [1.919, 3.536, 12.717], [4.939, 6.402, 5.491], [7.831, 2.153, 6.061], [10.47, 1.192, 11.964], [0.304, 6.276, 9.992], [4.55, 7.909, 7.572], [4.876, 2.259, 9.994], [6.599, 3.22, 8.119], [0.977, 0.293, 8.033], [2.572, 4.368, 8.252], [7.655, 2.209, 11.867], [0.075, 10.392, 9.298], [0.438, 6.107, 11.598], [7.455, 8.883, 10.607], [10.41, 6.859, 5.43], [5.378, 8.356, 12.242], [3.802, 6.824, 6.606], [7.882, 2.287, 10.276], [9.294, 2.764, 6.495], [8.044, 4.805, 9.901], [5.089, 1.95, 6.223], [6.403, 7.747, 11.153], [3.019, 4.158, 9.77], [7.906, 3.385, 9.096], [0.69, 2.522, 12.472], [3.947, 0.714, 8.125], [5.127, 4.516, 11.446], [9.305, 6.053, 7.646], [10.48, 1.139, 10.341], [6.349, 5.993, 7.601], [1.527, 5.039, 12.158], [4.124, 3.474, 10.768], [7.565, 9.588, 9.095], [6.233, 4.165, 5.665], [0.673, 7.58, 12.222], [6.339, 5.727, 5.995], [6.504, 0.295, 8.869], [4.987, 0.754, 9.392], [1.231, 9.013, 11.696], [2.498, 0.951, 5.98], [7.126, 8.416, 8.076], [6.422, 2.822, 6.532], [9.533, 4.225, 5.77], [9.491, 5.575, 12.084], [5.614, 7.173, 9.874], [3.18, 2.883, 11.956], [4.569, 10.229, 10.57], [5.906, 7.376, 8.307], [1.796, 3.237, 18.429], [8.462, 3.097, 18.406], [10.411, 0.808, 15.114], [8.666, 7.179, 22.142], [5.15, 8.264, 18.331], [1.662, 8.433, 20.557], [3.365, 9.674, 18.951], [1.665, 0.458, 20.752], [3.415, 9.845, 21.041], [5.165, 8.433, 20.559], [6.826, 5.77, 16.906], [10.418, 6.029, 22.565], [3.415, 3.222, 22.512], [8.665, 5.706, 20.756], [10.415, 8.469, 22.514], [5.163, 3.182, 20.556], [6.911, 3.221, 22.512], [6.914, 8.471, 22.517], [3.416, 0.782, 22.566], [3.357, 7.212, 18.313], [3.425, 4.418, 18.991], [8.663, 9.443, 16.793], [3.415, 4.594, 21.041], [10.415, 9.844, 21.044], [1.722, 4.566, 16.943], [2.165, 3.577, 14.31], [10.416, 3.221, 22.51], [6.914, 0.782, 22.57], [1.665, 3.184, 20.556], [7.001, 9.592, 18.857], [10.367, 4.01, 18.824], [3.416, 6.031, 22.568], [8.572, 6.793, 16.751], [8.664, 8.433, 20.559], [5.167, 0.458, 20.752], [10.426, 0.15, 16.888], [4.953, 4.279, 16.732], [5.164, 5.708, 20.752], [0.138, 6.0, 15.109], [6.914, 9.844, 21.046], [1.32, 1.55, 17.457], [1.666, 7.178, 22.139], [5.09, 3.242, 18.465], [6.896, 7.081, 18.605], [7.082, 0.268, 17.103], [8.664, 0.457, 20.756], [3.568, 1.747, 15.743], [5.166, 1.929, 22.139], [6.851, 5.759, 14.769], [8.665, 1.929, 22.141], [5.164, 7.179, 22.142], [6.913, 6.032, 22.566], [1.759, 9.506, 16.832], [3.27, 0.429, 17.214], [6.844, 4.42, 18.837], [10.416, 0.782, 22.566], [1.666, 1.931, 22.139], [0.128, 7.007, 18.228], [10.399, 9.53, 18.893], [1.716, 8.288, 18.487], [6.914, 4.595, 21.041], [8.945, 1.359, 17.625], [10.416, 4.594, 21.04], [6.59, 1.96, 18.086], [8.583, 4.259, 16.82], [5.386, 7.15, 16.649], [8.674, 8.142, 18.365], [1.668, 5.709, 20.749], [10.304, 5.472, 16.893], [3.411, 8.472, 22.511], [8.664, 3.183, 20.557], [5.689, 4.823, 13.422], [4.056, 5.424, 14.308], [8.851, 6.577, 14.762], [5.598, 1.188, 13.974], [8.726, 0.822, 14.394], [1.864, 5.508, 14.652], [3.576, 1.928, 18.515], [4.913, 7.042, 14.942], [3.866, 3.549, 15.275], [5.115, 9.958, 17.041], [3.455, 5.577, 17.473], [1.454, 1.919, 15.106], [6.389, 1.418, 12.31], [4.346, 0.004, 13.371], [6.916, 0.728, 15.154]]}, "structure_after_r2SCAN": {"cell_angstrom": [10.5, 10.5, 28.0], "elements": "Si O O O O O O O O O Si Si O Si O O O O O Si O O Si Si Si O O Si O O O O O Si Si Si Si O O O Si O Si O O Si O Si O O O O O O O Si Si O O Si O Si Si O O Si O O O O O Si Hf Hf O Hf Hf O O O Hf O Hf O O O O O O O O O O O Hf Hf O O O O O O O O O O O Hf O O O Hf O Hf Hf O Hf O O Hf O Hf Hf O O Hf O O Hf O O Hf Hf O Hf O O O Hf O Hf O O Hf O Li Ga Li Li O Li Ga O Li Li O O O", "tags": "01001000000011111010000110011010001111010101011010101011001001100001111011121212221222222221112211222112122112121211121212221112211121211112122111111111111111", "positions_angstrom": [[1.001, 0.464, 6.427], [0.762, 9.208, 10.138], [0.733, 9.462, 5.801], [10.414, 1.648, 6.086], [2.778, 8.913, 11.884], [9.079, 9.995, 8.765], [3.467, 5.588, 7.64], [7.79, 6.24, 5.439], [2.524, 7.428, 5.814], [0.857, 7.606, 7.752], [3.625, 1.691, 6.891], [9.263, 5.832, 6.022], [5.212, 3.106, 14.162], [4.237, 9.602, 12.017], [7.585, 3.845, 12.359], [8.878, 1.39, 12.466], [7.043, 6.422, 11.887], [1.061, 4.887, 7.989], [0.571, 10.318, 12.485], [0.24, 6.236, 8.382], [2.949, 3.075, 7.378], [9.174, 3.035, 8.119], [0.988, 7.881, 6.15], [8.03, 5.163, 11.468], [1.834, 3.594, 12.702], [4.939, 6.402, 5.491], [7.831, 2.153, 6.061], [10.422, 1.212, 11.955], [0.274, 6.318, 9.982], [4.55, 7.909, 7.572], [4.824, 2.241, 10.019], [6.599, 3.22, 8.119], [0.977, 0.293, 8.033], [2.572, 4.368, 8.252], [7.607, 2.23, 11.86], [0.067, 10.406, 9.298], [0.382, 6.147, 11.586], [7.447, 8.886, 10.61], [10.41, 6.859, 5.43], [5.348, 8.375, 12.237], [3.802, 6.824, 6.606], [7.846, 2.292, 10.272], [9.294, 2.764, 6.495], [8.014, 4.811, 9.891], [5.089, 1.95, 6.223], [6.381, 7.763, 11.155], [2.981, 4.142, 9.774], [7.906, 3.385, 9.096], [0.614, 2.574, 12.417], [3.947, 0.714, 8.125], [5.115, 4.524, 11.39], [9.305, 6.053, 7.646], [10.46, 1.156, 10.329], [6.349, 5.993, 7.601], [1.474, 5.075, 12.105], [4.084, 3.473, 10.778], [7.565, 9.588, 9.095], [6.233, 4.165, 5.665], [0.601, 7.614, 12.224], [6.339, 5.727, 5.995], [6.504, 0.295, 8.869], [4.982, 0.751, 9.39], [1.192, 9.029, 11.695], [2.498, 0.951, 5.98], [7.126, 8.416, 8.076], [6.422, 2.822, 6.532], [9.533, 4.225, 5.77], [9.446, 5.587, 12.048], [5.605, 7.183, 9.872], [3.14, 2.947, 12.006], [4.567, 10.202, 10.542], [5.906, 7.376, 8.307], [1.385, 3.439, 18.379], [8.024, 3.252, 18.394], [10.051, 0.924, 15.064], [8.242, 7.365, 22.115], [4.729, 8.428, 18.302], [1.238, 8.619, 20.53], [2.957, 9.862, 18.923], [1.241, 0.644, 20.725], [2.991, 10.031, 21.014], [4.74, 8.619, 20.532], [6.409, 5.936, 16.949], [9.994, 6.215, 22.538], [2.99, 3.408, 22.486], [8.241, 5.892, 20.729], [9.991, 8.655, 22.487], [4.739, 3.368, 20.529], [6.487, 3.407, 22.485], [6.49, 8.657, 22.49], [2.992, 0.968, 22.539], [2.932, 7.39, 18.312], [3.012, 4.598, 18.946], [8.296, 9.61, 16.784], [2.991, 4.78, 21.014], [9.991, 10.03, 21.017], [1.296, 4.788, 16.908], [1.972, 3.636, 14.314], [9.991, 3.407, 22.483], [6.49, 0.968, 22.544], [1.241, 3.37, 20.529], [6.61, 9.776, 18.84], [9.946, 4.185, 18.777], [2.992, 6.217, 22.541], [8.156, 6.963, 16.785], [8.24, 8.619, 20.532], [4.743, 0.644, 20.725], [10.048, 0.336, 16.854], [4.585, 4.428, 16.701], [4.74, 5.894, 20.726], [-0.372, 6.018, 15.113], [6.49, 10.03, 21.019], [0.952, 1.803, 17.285], [1.242, 7.364, 22.112], [4.666, 3.399, 18.445], [6.468, 7.271, 18.597], [6.71, 0.431, 17.094], [8.24, 0.643, 20.73], [3.402, 1.85, 15.727], [4.741, 2.115, 22.113], [6.552, 5.928, 14.787], [8.241, 2.115, 22.114], [4.74, 7.365, 22.115], [6.489, 6.218, 22.539], [1.365, 9.701, 16.822], [2.905, 0.595, 17.178], [6.406, 4.601, 18.822], [9.991, 0.968, 22.54], [1.242, 2.117, 22.112], [-0.286, 7.214, 18.225], [9.994, 9.739, 18.874], [1.309, 8.481, 18.472], [6.489, 4.781, 21.014], [8.561, 1.544, 17.599], [9.992, 4.78, 21.013], [6.183, 2.137, 18.05], [8.122, 4.42, 16.824], [4.932, 7.266, 16.633], [8.279, 8.338, 18.365], [1.244, 5.895, 20.722], [9.826, 5.639, 16.935], [2.987, 8.658, 22.484], [8.24, 3.369, 20.53], [5.57, 4.887, 13.38], [3.906, 5.439, 14.149], [8.382, 6.654, 14.788], [5.413, 1.265, 13.918], [8.414, 0.745, 14.296], [1.322, 5.348, 14.954], [3.143, 2.101, 18.486], [4.667, 7.064, 14.861], [3.706, 3.622, 15.194], [4.74, 10.104, 17.033], [3.051, 5.767, 17.435], [1.017, 2.14, 15.184], [6.332, 1.456, 12.316], [4.22, 0.045, 13.295], [6.665, 0.767, 15.13]]}, "run_times": ["melt and quench of 2 cells with the learned potential PET-MAD, 64 runs (158 atoms): 2,067 to 6,569 s each on 4 vCPUs (AMD EPYC, Intel Xeon).", "r²SCAN relaxation, 126 runs (158 atoms): 96 to 869 s each on 16 vCPUs (AMD EPYC, Intel Xeon).", "HSE06 single point, 4 runs (158 atoms): 362 to 880 s each on 16 vCPUs (AMD EPYC, Intel Xeon)."]}